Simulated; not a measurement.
{"formula": "CaEuH2Br2", "space_group": "P4mm", "property": "relaxed structure and formation energy", "method": {"name": "r²SCAN", "program": "dft", "known_error": "On layered and molecular crystals in our tests, it missed measured formation enthalpies by 0.09 eV per atom on average, and without dispersion forces made volumes 4% too large. Its competing phases and elements may have used any of our builds. Put on one zero, their energies agreed within 0.13 meV per atom in nine of ten, but about one magnetic run in fifty ended in another state."}, "notes": ["The hull is built from a list of measured and predicted phases of these elements, in the same method. Most of those were relaxed by a learned potential and then loosely by DFT, which in a few left the potential's cell as it was.", "The formation energy leaves out zero-point energy, which matters with so much hydrogen.", "A label such as Br1 counts that element's sites, in the structure's order.", "Our list of phases has no other structure of this formula, so none was compared.", "r²SCAN can make the volume of a compound of divalent Eu 5% too small.", "r²SCAN can choose the wrong magnetic order, or give one to a crystal that really has none."], "caution": "Some of these results are doubtful; see the notes after them.", "values": {"formation_energy_eV_per_atom": -1.537, "energy_above_hull_meV_per_atom": 11, "cohesive_energy_eV_per_atom": 3.47, "band_gap_eV": 0.95, "gap_is_direct": false, "least_direct_gap_eV": 0.98, "density_g_per_cm3": 4.81, "volume_Å3_per_atom": 20.35, "magnetic_order": "ferromagnetic", "kind_of_order_is_decided_in_this_method": false, "net_moment_μB_per_formula_unit": 7.0, "dimensions_of_bonding": 2, "is_polar": true, "nearest_neighbours_Å": {"Ca–H": 2.36, "Eu–H": 2.42, "Ca–Br": 3.08, "Eu–Br": 3.1}, "neighbours": {"Ca": "4 H at 2.36 Å and 5 Br (4 at 3.08 and 1 at 3.77 Å) [1 more Br at 3.94 Å]", "Eu": "4 H at 2.42 Å and 6 Br (4 at 3.10, 1 at 3.82 and 1 at 3.89 Å)", "H": "2 Ca at 2.36 Å and 2 Eu at 2.42 Å", "Br1": "4 Eu at 3.10 Å and 1 Ca at 3.77 Å", "Br2": "4 Ca at 3.08 Å and 2 Eu at 3.82 and 3.89 Å"}, "shortest_distances_of_other_pairs_Å": {"Ca–Eu": 3.86, "Ca–Ca": 3.98, "Eu–Eu": 3.98}, "lowest_mixture_of_other_formulas": [{"formula": "CaHBr", "space_group": "P4/nmm", "share_of_atoms": 0.5, "formation_energy_eV_per_atom": -1.533, "structure_is_from": "the Materials Project"}, {"formula": "EuHBr", "space_group": "P4/nmm", "share_of_atoms": 0.5, "formation_energy_eV_per_atom": -1.562, "structure_is_by_analogy": true}], "energy_above_that_mixture_meV_per_atom": 11}, "structure": {"cell": {"a": 3.98, "c": 7.706}, "sites": [["Ca", "1a", 0, 0, 0], ["Eu", "1b", 0.5, 0.5, 0.3433], ["H", "2c", 0.5, 0, 0.1653], ["Br", "1a", 0, 0, 0.5108], ["Br", "1b", 0.5, 0.5, 0.8386]], "relaxed_in": "r²SCAN", "before_relaxation": {"source": "a calculated one from the Open Quantum Materials Database", "space_group": "P4mm", "cell": {"a": 4.021, "c": 7.189}, "sites": [["Ca", "1a", 0, 0, 0], ["Eu", "1b", 0.5, 0.5, 0.3574], ["H", "2c", 0.5, 0, 0.1693], ["Br", "1a", 0, 0, 0.5151], ["Br", "1b", 0.5, 0.5, 0.8313]]}}, "notes_on_the_results": {"notes": ["DFT reaches this structure both by itself and after a learned potential has taken the relaxation's first steps. No distortion of lower symmetry was looked for, except any that an order of spins or orbitals brings, so the crystal may be unstable against one.", "Through its 4 H and 5 Br, Ca shares faces with 4 Ca and 4 Eu, edges with 4 Eu, and corners with 4 Ca. Through its 4 H and 6 Br, Eu shares faces with 4 Ca and 4 Eu, edges with 4 Ca, and corners with 6 Eu.", "The strongest bonds, judged by their lengths, form layers, and the shortest contact between those is Ca–Br at 3.77 Å.", "The formation energy is relative to fcc Ca, distorted bcc Eu (antiferromagnetic in r²SCAN), H₂ molecules and solid Br₂.", "The magnetic order is undecided, since the lowest states are too close to rank with confidence.", "The band gap is indirect, from a point near k = (0.27, 0, 0.5) to Z. Both edges of the gap belong to the majority spin. The least direct gap within one spin lies at Z. r²SCAN puts europium's filled 4f states too high, so the real gap may be much wider than r²SCAN's. Here k is in the reciprocal axes of the conventional cell."]}, "run_times": {"relaxation_and_ground_state": ["The learned potential PET-OMat, first guess at the structure, which DFT may not use (6 atoms): 9 s on 4 vCPUs (AMD EPYC).", "r²SCAN single point, 12 runs (spin-polarised): from 4 s (6 atoms, 150 k-points, light settings) to 32 s (6 atoms, 512 k-points) on 4 vCPUs, summing to 2.8 min.", "r²SCAN single point (24 atoms, 48 k-points, spin-polarised, light settings): 8 s on 16 vCPUs (AMD EPYC).", "r²SCAN relaxation, 4 runs (6 atoms, spin-polarised): from 5 s (64 k-points, 2 steps) to 15 s (64 k-points, 9 steps) on 4 vCPUs (AMD EPYC), summing to 38 s.", "r²SCAN relaxation, 4 runs (spin-polarised): from 7 s (6 atoms, 512 k-points, 2 steps) to 31 s (24 atoms, 128 k-points, 6 steps) on 16 vCPUs, summing to 60 s.", "r²SCAN single point with band energies (6 atoms, 512 k-points, bands at 124 k-points, spin-polarised): 8 s on 16 vCPUs (AMD EPYC).", "r²SCAN single point with band energies, 2 runs (6 atoms, 512 k-points, spin-polarised): 26 s (bands at 5 k-points) and 34 s (bands at 46 k-points) on 4 vCPUs (Intel Xeon).", "Together these used 39 vCPU-minutes."]}}